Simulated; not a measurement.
{"formula": "Sr5NbN4F2", "space_group": "Amm2", "property": "orbital make-up of the electronic states", "method": {"name": "r²SCAN, with Löwdin's projections of the states", "program": "our DFT code", "known_error": "In our tests on 61 crystals, our DFT code and VASP agreed within 0.05 eV on a centre and 1 point on a share nine times in ten, but another choice of orbitals often changes a share by 10 to 60% of itself, and typically moves a centre by 0.1 eV, or by 0.3 for an early metal's d and 0.7 for a metal's p."}, "notes": ["Our DFT code projects the states on free atoms' orbitals, made orthogonal by Löwdin's method, and our own script averages over energy, so counts and shares are approximate.", "A shell's centre is the mean energy of the middle 80% of its filled states, over all its element's atoms, and its marks are the means around their 10% and 90% points. Its count includes its share of the bonds, so a formally empty shell has one too.", "What a shell has below the lowest energy that is counted, as in the 2s bands of N, O and F, is left out, so its count can be short.", "Energies are from the valence-band top, and states are counted down to −12 eV. A shell may have gaps between its marks, so its centre is a mean and needn't be a level. Weight in a distant band can pull a mark far out, and the centre too.", "The shares of the highest filled and the lowest empty state are means over any states that are degenerate with them. Those within 0.3 eV can differ, since a flatter band nearby can outweigh that state.", "The empty d shell of Sr is projected on for the shares, and not for the counts.", "The d shell of Sr is wide enough to take in part of the neighbours' states, so its weight in the filled states can be too high.", "The remaining notes are on the crystal's structure and ground state.", "r²SCAN can choose the wrong magnetic order, or give one to a crystal that really has none."], "structure": {"cell": {"a": 7.379, "b": 10.075, "c": 6.094}, "sites": [["Sr", "2a", 0, 0, 0], ["Sr", "8f", 0.2716, 0.1768, 0.4974], ["Nb", "2b", 0.5, 0, 0.0069], ["N", "4c", 0.2867, 0, 0.1982], ["N", "4e", 0.5, 0.1602, 0.8193], ["F", "4d", 0, 0.2267, 0.7985]], "relaxed_in": "r²SCAN", "starting_structure": "a calculated one from the Alexandria database"}, "values": {"filled_shells": {"Nb 4d": {"electrons_per_atom": 3.1, "centre_eV": -3.99, "lower_mark_eV": -4.3, "upper_mark_eV": -3.5}, "N 2p": {"electrons_per_atom": 4.5, "centre_eV": -3.0, "lower_mark_eV": -4.1, "upper_mark_eV": -2.0}, "F 2p": {"electrons_per_atom": 5.8, "centre_eV": -7.66, "lower_mark_eV": -7.9, "upper_mark_eV": -7.3}}, "shares_within_0.3_eV_of_the_valence_band_top_percent": {"Sr 4d": 50, "N 2p": 11, "Nb 4d": 3, "F 2p": 2, "the rest": 35}, "shares_within_0.3_eV_of_the_conduction_band_bottom_percent": {"Sr 4d": 44, "N 2p": 8, "Nb 4d": 4, "F 2p": 2, "the rest": 42}, "shares_of_the_highest_filled_state_percent": {"Sr 4d": 42, "N 2p": 16, "F 2p": 2, "the rest": 40}, "shares_of_the_lowest_empty_state_percent": {"Sr 4d": 59, "N 2p": 6, "Nb 4d": 5, "F 2p": 2, "the rest": 28}}, "ground_state": {"method": "r²SCAN", "program": "our DFT code", "energy_above_hull_meV_per_atom": 72, "magnetic_order": "antiferromagnetic"}, "notes_on_the_results": {"notes": ["The rest of the states lies in shells that aren't named, such as most elements' outer s, or in no orbital, as between the atoms. At the conduction-band bottom and highest filled state it is so large that the named shells are a poor description. Most metals' empty p shells aren't projected on, so their neighbours' counts and shares take in part of that weight.", "The remaining notes are on the crystal's structure and ground state.", "Each spin is spread over several atoms or lies between them. The spin density's absolute value adds up to 0.93 μB per formula unit, and the moments within atomic spheres, without their signs, to 0.15. The state that counts as parallel spins has a net moment of 1.00 μB per formula unit."]}, "run_times": {"this_property": ["Our DFT code, r²SCAN single point with density of states, 2 runs (24 atoms, 60 k-points, 432-point k-mesh for the density of states, spin-polarised): 8.1 to 10 min each on 16 vCPUs (Intel Xeon).", "Of these, the runs added for the analysis of the shells (methods run: r²SCAN) used 2.7 vCPU-hours.", "Of these, the runs added for the analysis of the band edges (methods run: r²SCAN) used 2.2 vCPU-hours.", "A calculation may also rest on runs that weren't added for it."]}}